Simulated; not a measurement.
{"formula": "C14H20CoN10O8", "space_group": "P-1", "property": "band gap", "method": {"name": "HSE06, without phonons or spin–orbit coupling", "program": "dft", "known_error": "In our tests on 44 magnetic insulators of 3d metals, HSE06 missed the measured gap, mostly an edge of absorption, by 0.7 eV on average, and was usually too wide."}, "notes": ["The least direct gap is taken within one spin.", "Excitations within a partly filled d shell can absorb light far below this gap.", "Coordinates of k are in the reciprocal axes of the conventional cell.", "The remaining notes are on the crystal's structure and ground state.", "r²SCAN+rVV10 can choose the wrong magnetic order, or give one to a crystal that really has none."], "caution": "The crystal's structure or ground state is in some doubt; see the notes after the results.", "structure": {"cell": {"a": 6.926, "b": 7.959, "c": 9.216, "alpha": 86.08, "beta": 82.67, "gamma": 67.41}, "sites": [["Co", "1a", 0, 0, 0], ["C", "2i", 0.1867, 0.7669, 0.5468], ["C", "2i", 0.2106, 0.5554, 0.3762], ["C", "2i", 0.2724, 0.4206, 0.4865], ["C", "2i", 0.2814, 0.4796, 0.6235], ["C", "2i", 0.2802, 0.2189, 0.9661], ["C", "2i", 0.3701, 0.1841, 0.6231], ["C", "2i", 0.3915, 0.3163, 0.8596], ["O", "2i", 0.1131, 0.986, 0.1974], ["O", "2i", 0.1281, 0.1921, 0.926], ["O", "2i", 0.2711, 0.7891, 0.9151], ["O", "2i", 0.35, 0.175, 0.089], ["N", "2i", 0.1715, 0.729, 0.4109], ["N", "2i", 0.1924, 0.5205, 0.2402], ["N", "2i", 0.2385, 0.6514, 0.6596], ["N", "2i", 0.3284, 0.2349, 0.4881], ["N", "2i", 0.3432, 0.3265, 0.7105], ["H", "2i", 0.1366, 0.8924, 0.2788], ["H", "2i", 0.1542, 0.9085, 0.567], ["H", "2i", 0.1143, 0.6243, 0.173], ["H", "2i", 0.2087, 0.0507, 0.1921], ["H", "2i", 0.2244, 0.3908, 0.2124], ["H", "2i", 0.2567, 0.7423, 0.8212], ["H", "2i", 0.3469, 0.455, 0.8972], ["H", "2i", 0.4062, 0.8051, 0.9038], ["H", "2i", 0.4247, 0.045, 0.664], ["H", "2i", 0.4393, 0.7513, 0.1362]], "relaxed_in": "r²SCAN+rVV10", "starting_structure": "a measured one from the Crystallography Open Database"}, "values": {"band_gap_eV": 4.49, "gap_type": "indirect", "valence_top_at": "zone-boundary point k = (0, 0.5, 0)", "conduction_bottom_at": "zone-boundary point k = (0, 0, 0.5)", "least_direct_gap_eV": 4.52, "least_direct_gap_at": "zone-boundary point k = (0, 0, 0.5)"}, "ground_state": {"method": "r²SCAN+rVV10", "program": "dft", "energy_above_hull_meV_per_atom": 127, "band_gap_eV": 1.85, "magnetic_order": "ferromagnetic", "kind_of_order_is_decided_in_this_method": false}, "notes_on_the_results": {"notes": ["Both edges belong to the minority spin.", "The remaining notes are on the crystal's structure and ground state.", "The magnetic order is undecided, since the lowest states are too close to rank with confidence."]}, "run_times": {"this_property": ["HSE06 single point with band energies (53 atoms, 18 k-points, bands at 6 k-points, spin-polarised): 2.6 min on 16 vCPUs (Intel Xeon)."]}}